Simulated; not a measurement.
{"fragment": "Ni(dmap)2", "formula": "NiC10H24N2O2", "abbreviations": {"dmap": "1-dimethylamino-2-propoxide, C5H12NO"}, "face": "δ-Ni₂Si(100)", "about": "Part of a network of reactions for the thermal atomic layer deposition of Ni2Si on itself. The slab was cut from the crystal at rev-vdW-DF2's lattice (a = 5.016, b = 3.715, c = 7.040 Å), and is 6.9 Å thick, with its lowest 44% of atoms held and Ni outermost. In rev-vdW-DF2 it had the lowest surface energy, by only 1 to 3%, of 57 endings of 9 low-index faces that aren't polar, each in its smallest cell, at chemical potentials midway between those of the film's equilibria with its two neighbouring solids. In rev-vdW-DF2's tests of this slab with Cl, CO and an adatom, a finer k-mesh than the energies' moved an energy of adsorption by up to 0.007 eV (0.5%), a wider cell (where the site was the same) by 0.009 eV (0.7%), and more held layers by 0.07 eV (5.0%), where the percentages are of those energies' mean size. The film is taken to be this form of the crystal, though it may grow in another, or be amorphous.", "method": "Plane-wave PAW DFT. rev-vdW-DF2 made the structures and vibrations, from starts that learned potentials proposed, and r²SCAN+rVV10, optB88-vdW and RPBE are single points on those structures. optB88-vdW is close kin to rev-vdW-DF2, so their agreement shows little, and RPBE has no dispersion, so it binds large fragments too weakly. A star marks what is adsorbed. Each fragment is alone in its cell on a clean face, where a film that grows is crowded and rough. Energies are electronic, with no zero-point energy unless they say so. The slab is Ni72Si36, with its lowest 48 atoms held, in a cell of 1.57 nm² by 25 Å, with a dipole correction. Its k-mesh is 2×2 shifted for structures and 2×2 shifted for energies, which are extrapolated from a Gaussian smearing of 0.2 eV. Each energy had a search for lower electronic states. rev-vdW-DF2's also tested for a magnet, and the other methods have spin only where it found one. Free molecules and solids were relaxed in rev-vdW-DF2 too, in cells and meshes of their own, and each method has one cutoff for them and the slab. Atoms count as bonded within 1.22 times the sum of their covalent radii plus 0.1 Å, and hollows of different stacking aren't told apart. Wavenumbers are with the slab held still, so by the reduced mass the stretch of a bond to one of its atoms is too low, by up to about half where that atom is much the lighter.", "search": "The learned potential PET-MAD relaxed 112 starts, which were made by bringing the free molecule down onto the face, so a form that lies behind a barrier isn't among them. It then tried 96 changes to the lowest. Another learned potential relaxed 144 more starts. DFT relaxed 4 of the proposed structures. Its metal stayed off the slab. ", "known_errors": ["Against 9 binding energies of H, O and small molecules on Ru, Rh and Ir, derived from measurements, the mean absolute error was 0.33 eV (29% of the mean size) in rev-vdW-DF2, 0.49 (43%) in r²SCAN+rVV10, 0.33 (29%) in optB88-vdW and 0.29 (25%) in RPBE. In rev-vdW-DF2, all of them were too strong. RPBE's error is mostly that of NH₃ and two alkanes, which it binds too weakly or not at all. In rev-vdW-DF2, 7 differences between them of over 0.2 eV (0.61 on average) were 25% off, and 100% had the right sign. So rev-vdW-DF2 missed our pass mark (0.2 eV and 25%, with differences under 50% off and 85% right in sign). Trends between faces are barely tested. No measured case had a halogen, a precursor or a large ligand, or was on Mo or a compound.", "In all 26 whole reactions that were checked against tabulated enthalpies (of metal halides, carbonyls and RuO₄), all four methods put the way from the gaseous precursor to the film too far uphill, by a mean 1.6 to 1.9 eV a molecule (47% to 57% of the mean size). Their spread doesn't show this error, and how it's shared among the steps is unknown.", "A random 75 early fragments were searched again, about three times as hard and from another seed. In rev-vdW-DF2 that found a state over 0.1 eV lower (3% of a mean formation energy) in 6 of them, by at most 0.8 eV. The larger ones among them had had about 50 to 65 starts on PET-MAD, where later ones have 112."], "adsorption_energy_eV": {"reaction": "Ni(dmap)2(g) → Ni(dmap)2*", "rev-vdW-DF2": -2.64, "r²SCAN+rVV10": -3.05, "optB88-vdW": -2.81, "RPBE": -0.37, "range": "2.68 eV, 121% of their mean size (0.41 eV without RPBE)", "signs": "agree"}, "formation_energy_eV": {"reaction": "Ni(solid) + 10 CH4(g) + 2 H2O(g) + 2 NH3(g) → Ni(dmap)2* + 13 H2(g)", "rev-vdW-DF2": 7.17, "r²SCAN+rVV10": 7.78, "optB88-vdW": 6.75, "RPBE": 12.21, "range": "5.46 eV, 64% of their mean size (1.03 eV without RPBE)", "signs": "agree"}, "desorption": {"about": "Whole, by detailed balance with an ideal gas, assuming that every collision sticks with no barrier, on 15 sites a nm². It may react sooner. The adsorbate's atoms vibrate harmonically on a rigid slab, with imaginary modes and those under 50 cm⁻¹ raised to that, which understates the entropy of what is loosely bound.", "°C": [200, 300, 400], "rev-vdW-DF2_zero_point_change_on_adsorbing_eV": 0.0, "free_energy_of_adsorption_at_10_Pa_eV": {"rev-vdW-DF2": [-1.17, -0.87, -0.58], "r²SCAN+rVV10": [-1.57, -1.28, -0.98], "optB88-vdW": [-1.34, -1.04, -0.74]}, "log10_rate_constant_per_s": {"rev-vdW-DF2": [-8.8, -4.0, -0.7], "r²SCAN+rVV10": [-13.1, -7.6, -3.7], "optB88-vdW": [-10.5, -5.5, -1.9], "range": [4.3, 3.6, 3.0]}, "unbound_at_this_structure_or_too_weakly_bound_for_a_rate_in": ["RPBE"]}, "in_rev-vdW-DF2": {"bonded": "Ni to 2 Ni; O to 1 Ni (×2)", "bonds_to_the_slab_Å": {"Ni1–Ni(s)": [2.73, 2.75], "O8–Ni(s)": [1.95], "O27–Ni(s)": [1.95]}, "own_bonds_Å": {"C2–C6": 1.52, "Ni1–O8": 1.87, "C6–O8": 1.44, "C6–C9": 1.52, "Ni1–N12": 2.09, "C9–N12": 1.49, "N12–C13": 1.48, "N12–C17": 1.48, "C21–C25": 1.52, "Ni1–O27": 1.86, "C25–O27": 1.44, "C25–C28": 1.52, "Ni1–N31": 2.09, "C28–N31": 1.49, "N31–C32": 1.48, "N31–C36": 1.47}, "bader_charge_e": -0.03, "bader_charges_e": {"Ni1": 0.81, "C2": 0.01, "C6": 0.5, "O8": -1.01, "C9": 0.28, "N12": -0.92, "C13": 0.28, "C17": 0.31, "C21": 0.01, "C25": 0.5, "O27": -1.0, "C28": 0.28, "N31": -0.92, "C32": 0.31, "C36": 0.29}, "work_function_eV": {"clean": 4.96, "with_it": 3.31}, "d_band_centre_of_the_bonded_atoms_when_clean_eV": -1.34, "largest_move_of_a_slab_atom_Å": 0.15, "wavenumbers_cm-1": "40 45 49 89 92 108 113 116 126 157 168 171 179 201 202 218 220 225 248 261 273 282 303 322 332 340 356 369 394 409 413 460 461 487 488 527 531 578 614 814 818 827 833 896 898 906 907 981 983 999 1001 1046 1050 1067 1068 1077 1079 1113 1116 1148 1150 1166 1171 1229 1230 1247 1248 1285 1287 1302 1307 1340 1342 1347 1349 1378 1379 1398 1400 1413 1416 1419 1421 1421 1425 1429 1432 1433 1436 1442 1449 1455 1458 2838 2843 2873 2885 2890 2892 2893 2895 2898 2901 2923 2953 2980 2980 2995 2999 3001 3003 3013 3013 3039 3048 3049 3055", "poses_and_their_eV_above_it_on_the_structures_mesh": [["Ni to 2 Ni; O to 1 Ni (×2)", 0.0], ["Ni to 2 Ni and 1 Si; O to 1 Ni (×2)", 0.03], ["Ni to 2 Ni; O to 1 Ni (×2)", 0.05]], "structure_Å": "Ni1 0.00 0.00 2.15; C2 3.71 -1.62 2.89; H3 4.24 -1.39 1.95; H4 4.39 -1.41 3.72; H5 3.46 -2.70 2.90; C6 2.44 -0.80 3.02; H7 2.02 -1.00 4.03; O8 1.43 -1.21 2.08; C9 2.65 0.70 2.87; H10 3.37 1.10 3.61; H11 3.05 0.90 1.86; N12 1.33 1.38 2.98; C13 1.37 2.73 2.38; H14 2.03 3.39 2.97; H15 0.35 3.14 2.36; H16 1.75 2.66 1.36; C17 0.95 1.53 4.40; H18 0.95 0.56 4.91; H19 -0.06 1.97 4.45; H20 1.65 2.21 4.92; C21 -3.73 1.59 2.83; H22 -4.46 1.36 3.63; H23 -4.20 1.35 1.86; H24 -3.51 2.66 2.86; C25 -2.45 0.79 3.02; H26 -2.05 1.03 4.03; O27 -1.45 1.17 2.08; C28 -2.66 -0.71 2.92; H29 -3.10 -0.95 1.94; H30 -3.33 -1.11 3.70; N31 -1.33 -1.38 3.00; C32 -0.92 -1.56 4.40; H33 0.09 -1.98 4.44; H34 -1.61 -2.26 4.91; H35 -0.95 -0.60 4.94; C36 -1.36 -2.70 2.35; H37 -2.05 -3.38 2.89; H38 -1.70 -2.61 1.32; H39 -0.34 -3.13 2.36; Ni(s) -1.58 0.96 0.14; Ni(s) 1.57 -1.05 0.15"}, "run_times": ["a search for a fragment's poses with the learned potential PET-MAD (147 atoms): 1,994 s on 16 vCPUs (AMD EPYC).", "relaxations with a learned potential, and not DFT (147 atoms): 53 s on one shared H100.", "rev-vdW-DF2 relaxation of a slab, 5 runs (108 to 147 atoms): 70 to 1,767 s each on 16 vCPUs (AMD EPYC, Intel Xeon).", "rev-vdW-DF2 single point on a slab, with a search for lower electronic states, 4 runs (108 to 147 atoms): 65 to 1,030 s each on 16 vCPUs (AMD EPYC, Intel Xeon).", "r²SCAN+rVV10 single point on a slab, with a search for lower electronic states, 2 runs (108 to 147 atoms): 244 to 272 s each on 16 vCPUs (AMD EPYC).", "optB88-vdW single point on a slab, with a search for lower electronic states, 2 runs (108 to 147 atoms): 63 to 76 s each on 16 vCPUs (AMD EPYC).", "RPBE single point on a slab, with a search for lower electronic states, 2 runs (108 to 147 atoms): 51 to 70 s each on 16 vCPUs (AMD EPYC).", "rev-vdW-DF2 force constants of an adsorbate by finite differences in the DFT code, 7 runs (147 atoms): 962 to 3,441 s each on 16 vCPUs (AMD EPYC, Intel Xeon)."]}